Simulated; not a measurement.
{"formula": "CdGeAsP", "space_group": "Cc", "property": "point defect", "of": {"defect": "interstitial H"}, "method": {"name": "r²SCAN supercell at one k-point, searched from several starting structures in PBEsol, corrected for its size, and set against HSE06's band edges", "program": "VASP 6.6.1, with our DFT code for the band edges and the permittivity, and pydefect 0.10.1 for the correction", "known_error": "Hydrogen's levels were 0.07 eV from measured ones on average in eight semiconductors; formation energies were 0.5 eV off for Schottky and Frenkel pairs, nearly all in halides, and a like calculation of neutral oxygen vacancies was 0.8 eV off."}, "notes": ["Charges from +1 to −1 were calculated, in a supercell of 48 atoms whose images lie 10.8 Å apart. There, at one mean-value k-point, away from Γ, VASP relaxed eleven defect structures with PBEsol, and then, with r²SCAN, the best at each charge that the defect held. A relaxation stops, often at its first step in the second functional, once it is predicted to gain under 4 meV more in the first or 8 meV in the second, and that gain is counted. One that runs out of steps may have up to 50 meV left. The size correction (after Kumagai and Oba) uses a static permittivity of 14.8 to 14.9 by axis.", "H₂ is taken as no richer than at 1000 K and 1 bar, and all else is at 0 K."], "caution": "Some of these results are doubtful; see the notes after them.", "structure": {"cell": {"a": 8.302, "b": 8.304, "c": 6.871, "beta": 126.49}, "sites": [["Cd", "4a", 0, 0.1343, 0], ["Ge", "4a", 0.0128, 0.3795, 0.5005], ["As", "4a", 0.1481, 0.1378, 0.7493], ["P", "4a", 0.1182, 0.3931, 0.2513]], "relaxed_in": "r²SCAN", "starting_structure": "a calculated one from the Open Quantum Materials Database"}, "values": {"host_band_gap_eV": 1.03, "stable_charges": [1, -1], "further_charges_may_be_stable": true, "transition_levels": [{"charges": "+1/-1", "above_valence_band_eV": 0.95, "below_conduction_band_eV": 0.07}], "formation_energy_with_fermi_level_at_valence_band_top_eV": {"+1": 0.86, "-1": 2.77}, "formation_energy_with_fermi_level_in_mid_gap_eV": 1.37, "growth_for_these_energies": {"favours_the_defect": "most", "chemical_potentials_from_elements_at_0_K_eV": {"H": -0.71}, "in_equilibrium_with": ["H₂ gas at 1000 K and 1 bar"]}}, "ground_state": {"method": "r²SCAN", "program": "our DFT code", "energy_above_hull_meV_per_atom": 3, "magnetic_order": "none"}, "notes_on_the_results": {"notes": ["Aligned by the mean electrostatic potential, HSE06's valence-band top lies 0.21 eV below r²SCAN's, and its conduction-band bottom 0.17 eV above r²SCAN's, whose gap is 0.65 eV with the supercell's settings. Unless it is said below, a deep level stays put while those edges move, so its depth changes by that edge's shift.", "The level (+1/−1) takes more than one electron at once, but there the charge 0 lies 0.07 eV higher by a hydrogen-like estimate, so near that a negative U isn't shown.", "At a charge of +1, it has 1 P at 1.43 Å. At a charge of −1, it has 1 Ge at 1.56 Å, and one Ge atom has moved 0.8 Å towards it.", "The level (+1/−1) lies so near the conduction-band bottom that the charge −1 may not be stable. Only its likeliest places were calculated, so a lower one may have been missed. Only the nearest neighbours are listed, so longer bonds may be left out.", "The remaining notes are on the crystal's structure and ground state.", "At its size, the gap in r²SCAN is typically 20 to 40% too narrow, by our tests, and can be under half the real one."]}, "run_times": {"this_property": ["Our DFT code, r²SCAN single point (8 atoms, 60 k-points): 8 s on 4 vCPUs (AMD EPYC).", "Our DFT code, HSE06 single point with band energies (8 atoms, 75 k-points, bands at 3 k-points): 78 s on 16 vCPUs (AMD EPYC).", "Our DFT code, r²SCAN single point with band energies (8 atoms, 5×5×5 k-mesh, bands at 4 k-points): 14 s on 4 vCPUs (AMD EPYC).", "Our DFT code, r²SCAN DFPT Γ-point phonons, permittivity and Born charges with their ground state (8 atoms, 200 k-points, further k-points of its own for the field's response): 4.7 min on 16 vCPUs (AMD EPYC).", "pydefect, finite-size charge corrections, 11 runs: 2 to 3 s each on 4 vCPUs (AMD EPYC), summing to 28 s.", "Its runs, timed or not, include those on the perfect crystal, and any on an element, but not those behind its hull of competing phases."]}}